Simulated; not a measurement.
{"subject": "Diffusion of one Ge adatom on bare InP(110)", "series": ["Adatoms on bare InP(110), in which the adatom changes", "Ge adatoms on bare faces of compounds and semiconductors, in which the substrate changes"], "substrate": "The cell has In₃₀P₃₀ and one adatom, in 12.49 × 11.77 Å at 90°, and is 24.3 Å high. The slab was cut from the bulk crystal, with 5 atomic layers and a bare, relaxed back. The lowest 2 are held. Its lattice constants are r²SCAN+rVV10's. The clean slab was relaxed in each semilocal method, also from one random shake, which found nothing lower by over 0.02 eV.", "method": {"r²SCAN+rVV10": "Plane-wave PAW in the DFT code, with a cutoff of 450 eV (the middle of a smooth one), 2 × 2 k-points shifted off Γ, Gaussian smearing of 0.01 eV extrapolated to zero, and a dipole correction. Spin is collinear, with a free moment. Each site and saddle is converged to 0.03 eV/Å on DFT's own forces, and each saddle's DFT curvature along its path is negative or nearly zero, unless a doubt says otherwise. Forces had an SCF tolerance of 1e-6 eV an atom, which is looser than the default. Each energy had the default, and the program's search for lower electronic states.", "rev-vdW-DF2": "Converged in the same way in the same cell, with a cutoff of 420 eV. r²SCAN+rVV10's points didn't give its barriers, so it had a search of its own, from those paths.", "PBEsol": "Converged in the same way in the same cell, with a cutoff of 420 eV. r²SCAN+rVV10's points didn't give its barriers, so it had a search of its own, from those paths.", "HSE06+D3(BJ)": "Single points on r²SCAN+rVV10's structures, at 420 eV, with the search for lower electronic states. D3 has its published weights, under which its coefficients can jump along a path, so the barriers are HSE06's without it. Only each route's highest saddle was repeated.", "search": "The learned potential PET-MAD-S v1.6.0, corrected to this case's 56 r²SCAN+rVV10 points, proposed the structures. From 17 unlike places it found 6 sites and traced 12 paths between sites. Exchange with the surface's atoms isn't covered. Every energy here is DFT's, but which sites a saddle joins, and the stability of each point in other directions, rest on that corrected potential. One more round let routes stop at minima beneath the surface that lie above the lowest site, and gave no clearly lower route on the corrected potential.", "left_out": "The energies have no zero-point or thermal part, and no spin–orbit coupling. The cell is neutral, and the surface has no defects but those named."}, "known_errors": ["Against 87 measured barriers on flat faces, mostly of metals, r²SCAN+rVV10's median error is 26% (0.08 eV), more often too high than too low, which misses our mark of 20%. Between cases that share an adatom or a substrate and differ by over 0.1 eV, it has the right order in 169 of 186 pairs, with a mean error of 47% of the mean difference. The measurements have errors too, and those of different laboratories sometimes differ severalfold. Only 9 of them aren't on metals (Ge(001), Si(001), TiO2(110), graphene), and there the median error is 31% (0.09 eV), or 26% in PBEsol.", "Against 26 measured adsorption energies of metal atoms, nearly all on metals, r²SCAN+rVV10's median error is 26% (0.53 eV; always guessing the measured median gives 15%), and it binds too strongly in 21. That misses our mark of 10%.", "A harder search from other starts, begun on another potential, was made for 19 random cases of this sort (4 slower ones, on the less symmetric faces above all, had not ended, and may do worse). It changed 1 of 18 barriers by over 0.03 eV (+0.12 eV), and 3 more had a value in only one of the searches. Rearranged structures are only met by chance, and it met one over 0.1 eV below the usual search's lowest in 4 of those cases. In one its lowest site was 0.1 eV (3%) lower.", "Thicker or wider slabs of this sort weren't tried with an adatom."], "meanings": "An adsorption energy is from the clean slab and the free atom, and is negative where the atom binds. A barrier for hopping is the highest saddle on the lowest route that was found from the adatom's lowest site to a copy of it, less that site's energy. A structure counts as rearranged, and not as a site, if an atom of the slab has left its place, or if the adatom lies over 2 Å below where it would touch the slab from above (by covalent radii).", "doubts": ["Some of these results are doubtful; see the notes after them."], "energies_eV": {"barrier for hopping, in the easiest direction": {"r²SCAN+rVV10": 0.36, "rev-vdW-DF2": 0.374, "PBEsol": 0.497, "HSE06": 0.335}, "barrier for hopping, in any other direction": {"r²SCAN+rVV10": 0.688, "rev-vdW-DF2": 0.677, "PBEsol": 0.702, "HSE06": 0.66}, "adsorption energy": {"r²SCAN+rVV10": -2.594, "rev-vdW-DF2": -2.686, "PBEsol": -2.872, "HSE06+D3(BJ)": -2.592}}, "agreement_between_methods": ["The barrier for hopping spans 0.162 eV among these 4 methods, or 41% of their mean size.", "The adsorption energy spans 0.280 eV among these 4 methods, or 10% of their mean size.", "They agree on the sign of each energy that more than one of them gives."], "rates_per_second": {"about": "At 25, 100, 250 and 400 °C, for crossing one copy of that saddle from the site that its barrier counts from, by transition-state theory with no tunnelling or recrossing. Every method takes r²SCAN+rVV10's prefactors, which treat the adatom alone, on a held slab, as a quantum harmonic oscillator. The prefactors haven't been checked against measurements, and an error of 0.1 eV in a barrier changes a rate 49-fold at 25 °C and 5.6-fold at 400 °C.", "hopping, in the easiest direction": {"prefactor": "2.9e12, 2.9e12, 2.9e12, 2.9e12 (from vibrations of 3.1, 3.6 and 3.7 THz at the site, and 3.3 and 4.3 THz across the saddle)", "r²SCAN+rVV10": "2.4e6, 4.0e7, 1.0e9, 5.9e9", "rev-vdW-DF2": "1.4e6, 2.6e7, 7.3e8, 4.6e9", "PBEsol": "1.2e4, 5.7e5, 4.8e7, 5.6e8", "HSE06": "6.4e6, 8.8e7, 1.7e9, 9.1e9", "fastest_over_slowest": "5.5e2, 1.5e2, 36, 16"}, "hopping, in any other direction": {"prefactor": "2.9e12, 2.9e12, 2.9e12, 2.9e12 (assumed to be that for hopping in the easiest direction, so these rates may be tenfold off or more)", "r²SCAN+rVV10": "6.9e0, 1.5e3, 6.9e5, 2.1e7", "rev-vdW-DF2": "1.1e1, 2.1e3, 8.8e5, 2.5e7", "PBEsol": "4.0e0, 9.7e2, 5.1e5, 1.6e7", "HSE06": "2.1e1, 3.6e3, 1.3e6, 3.4e7", "fastest_over_slowest": "5.1, 3.7, 2.5, 2.1"}}, "routes_in_r²SCAN+rVV10": {"barrier for hopping, in the easiest direction": "The route runs along the [1-10] chains. On the corrected potential the route has 3 moves, of 1.4, 2.4 and 1.4 Å, and advances by (-4.2, 0.0) Å.", "barrier for hopping, in any other direction": "The route runs across the [1-10] chains. On the corrected potential the route has 4 moves, of 1.3, 2.9, 1.5 and 2.4 Å, and advances by (4.2, 5.9) Å."}, "sites_and_saddles_in_r²SCAN+rVV10": {"lowest site": {"nearest_neighbours_A": "1 P at 2.48, 2 In at 2.88, 1 P at 3.38, 1 In at 3.40", "height_over_the_clean_slab's_outermost_atom_A": 0.69, "most_displaced_atom_of_the_slab": "In, by 0.49 Å", "adatom's_Bader_charge_e": 0.16, "adatom's_Hirshfeld_moment_muB": 0.0, "highest_filled_and_lowest_empty_level_at_the_sampled_k_points_from_the_vacuum_eV": {"r²SCAN+rVV10": [-5.15, -4.17], "HSE06+D3(BJ)": [-5.28, -3.89]}, "atoms_around_the_adatom_A": "Ge 0.00 0.00 0.00; P 0.00 -2.33 -0.86; In -2.02 1.78 -1.02; In 2.02 1.78 -1.02; P 0.00 3.31 -0.69; In 0.00 -1.13 -3.21; P -2.10 0.27 -3.09; P 2.10 0.27 -3.10"}, "saddle of the hop in the easiest direction": {"energy_over_the_lowest_site_eV": 0.36, "nearest_neighbours_A": "1 P at 2.44, 1 In at 2.89", "height_over_the_clean_slab's_outermost_atom_A": 1.32, "most_displaced_atom_of_the_slab": "In, by 0.75 Å", "adatom's_Bader_charge_e": 0.19, "adatom's_Hirshfeld_moment_muB": 0.04, "highest_filled_and_lowest_empty_level_at_the_sampled_k_points_from_the_vacuum_eV": {"r²SCAN+rVV10": [-5.05, -4.13], "HSE06+D3(BJ)": [-5.15, -3.92]}, "adatom's_rough_share_of_the_motion_along_the_path": 0.95, "atoms_around_the_adatom_A": "Ge 0.00 0.00 0.00; P 0.74 -1.74 -1.54; In -1.01 2.22 -1.56; In 0.84 -0.46 -3.80; In -1.38 -3.08 -2.02; P -3.34 -1.74 -1.32; P -1.22 0.95 -3.76"}, "saddle of the hop in another direction": {"energy_over_the_lowest_site_eV": 0.688, "nearest_neighbours_A": "2 P at 2.56, 1 In at 2.82", "height_over_the_clean_slab's_outermost_atom_A": 1.27, "most_displaced_atom_of_the_slab": "In, by 0.40 Å", "adatom's_Bader_charge_e": 0.23, "adatom's_Hirshfeld_moment_muB": 0.0, "highest_filled_and_lowest_empty_level_at_the_sampled_k_points_from_the_vacuum_eV": {"r²SCAN+rVV10": [-4.54, -3.82], "HSE06+D3(BJ)": [-4.57, -3.62]}, "adatom's_rough_share_of_the_motion_along_the_path": 0.37, "atoms_around_the_adatom_A": "Ge 0.00 0.00 0.00; P -2.01 -0.66 -1.45; P 2.01 -0.66 -1.45; In 0.00 -2.22 -1.74; In 0.00 3.61 -1.69; P 0.00 2.04 -3.66; In -2.08 0.61 -3.65; In 2.08 0.61 -3.65"}, "other site 1": {"energy_over_the_lowest_site_eV": 0.036, "nearest_neighbours_A": "1 P at 2.41, 2 In at 2.72", "height_over_the_clean_slab's_outermost_atom_A": 1.01, "most_displaced_atom_of_the_slab": "In, by 0.35 Å", "adatom's_Bader_charge_e": 0.13, "adatom's_Hirshfeld_moment_muB": 0.0, "highest_filled_and_lowest_empty_level_at_the_sampled_k_points_from_the_vacuum_eV": {"r²SCAN+rVV10": [-5.14, -4.07]}, "atoms_around_the_adatom_A": "Ge 0.00 0.00 0.00; P 0.00 2.07 -1.23; In 2.21 0.67 -1.43; In -2.21 0.67 -1.43; P 0.00 -3.67 -1.03; P 2.10 -0.99 -3.35; P -2.10 -0.99 -3.35; In 0.00 -2.44 -3.29"}, "other site 2": {"energy_over_the_lowest_site_eV": 0.082, "nearest_neighbours_A": "1 P at 2.66, 1 P at 2.67, 1 In at 2.88, 1 In at 3.44", "height_over_the_clean_slab's_outermost_atom_A": 1.25, "most_displaced_atom_of_the_slab": "In, by 0.91 Å, with its neighbours 1 P at 2.57, 2 P at 2.64, 1 Ge at 2.88 Å", "adatom's_Bader_charge_e": 0.28, "adatom's_Hirshfeld_moment_muB": 0.0, "highest_filled_and_lowest_empty_level_at_the_sampled_k_points_from_the_vacuum_eV": {"r²SCAN+rVV10": [-5.0, -3.98]}, "atoms_around_the_adatom_A": "Ge 0.00 0.00 0.00; P 1.89 -1.28 -1.38; P -1.89 -1.28 -1.37; In 0.00 2.54 -1.37; In 0.00 -2.77 -2.04; P 0.00 1.45 -3.70; In 2.02 -0.03 -3.66; In -2.03 -0.03 -3.66"}, "other site 3": {"energy_over_the_lowest_site_eV": 0.157, "nearest_neighbours_A": "1 P at 2.50, 1 P at 2.51, 1 In at 2.54", "height_over_the_clean_slab's_outermost_atom_A": -0.01, "most_displaced_atom_of_the_slab": "In, by 1.30 Å, with its neighbours 1 P at 2.43, 1 Ge at 2.54 Å", "adatom's_Bader_charge_e": 0.31, "adatom's_Hirshfeld_moment_muB": 0.0, "highest_filled_and_lowest_empty_level_at_the_sampled_k_points_from_the_vacuum_eV": {"r²SCAN+rVV10": [-5.25, -3.68]}, "atoms_around_the_adatom_A": "Ge 0.00 0.00 0.00; P -1.08 -0.50 -2.20; P 0.71 2.41 -0.12; In -2.06 1.44 0.32; In 0.90 -2.12 -2.32; In 2.92 1.41 -0.69; P 0.91 -3.34 -0.04; P 2.96 -0.55 -2.29"}}, "in_the_other_searches": {"rev-vdW-DF2": {"lowest site": {"nearest_neighbours_A": "1 P at 2.51, 2 In at 2.90, 1 P at 3.39, 1 In at 3.46", "size_of_the_adatom's_moment_muB": 0.0}, "saddle of the easiest hop": {"nearest_neighbours_A": "1 P at 2.45, 1 In at 2.85", "size_of_the_adatom's_moment_muB": 0.0}}, "PBEsol": {"lowest site": {"nearest_neighbours_A": "1 P at 2.49, 2 In at 2.86, 1 P at 3.31, 1 In at 3.35", "size_of_the_adatom's_moment_muB": 0.0}, "saddle of the easiest hop": {"nearest_neighbours_A": "1 P at 2.43, 1 In at 2.83", "size_of_the_adatom's_moment_muB": 0.0}}}, "clean_surface": {"band_edges_on_a_Γ_centred_2x2_mesh_from_the_vacuum_eV": {"r²SCAN+rVV10": [-5.41, -4.07], "HSE06+D3(BJ)": [-5.6, -3.91]}, "the_same_at_the_k_points_of_the_adatom's_runs,_which_can_miss_the_edges": {"r²SCAN+rVV10": [-5.66, -3.79], "HSE06+D3(BJ)": [-5.86, -3.61]}}, "free_atom": {"moment_muB": {"r²SCAN+rVV10": 2.0, "rev-vdW-DF2": 2.0, "PBEsol": 2.0, "HSE06+D3(BJ)": 2.0}}, "notes_on_the_results": {"doubts": ["rev-vdW-DF2 converged on a lower saddle than the one given, which the search's last paths don't include, so it may have missed a lower route."]}, "run_times": ["r²SCAN+rVV10 relaxation of a clean slab (60 atoms): 77 s on 16 vCPUs (AMD EPYC).", "search for sites and paths on the learned potential PET-MAD-S v1.6.0 (61 atoms): 138 s on 8 vCPUs (AMD EPYC).", "r²SCAN+rVV10 single points that steer the search in the DFT code, 13 runs (61 atoms): 15 to 29 s each on one H100.", "search for sites and paths on the learned potential PET-MAD-S v1.6.0, corrected to the DFT points so far, 11 runs (61 atoms): 186 to 605 s each on 8 vCPUs (AMD EPYC, Intel Xeon).", "r²SCAN+rVV10 points that settle a minimum, and its search for lower states, in the DFT code, 4 runs (61 atoms): 29 to 36 s each on one H100.", "r²SCAN+rVV10 points that settle a saddle, and its search for lower states, in the DFT code, 4 runs (61 atoms): 37 to 76 s each on one H100.", "r²SCAN+rVV10 single point of a clean slab, with the search for lower states, in the DFT code (60 atoms): 274 s on 16 vCPUs (Intel Xeon).", "r²SCAN+rVV10 states of a free atom in the DFT code (1 atoms): 199 s on 8 vCPUs (Intel Xeon).", "r²SCAN+rVV10 single point of a clean slab, for its band edges, in the DFT code (60 atoms): 9 s on one H200.", "r²SCAN+rVV10 single points for the adatom's vibrations in the DFT code, 2 runs (61 atoms): 16 to 25 s each on one H100.", "rev-vdW-DF2 relaxation of a clean slab, 2 runs (60 atoms): 17 to 62 s each on 16 vCPUs (AMD EPYC).", "rev-vdW-DF2 single point of a clean slab, with the search for lower states, in the DFT code (60 atoms): 73 s on 16 vCPUs (AMD EPYC).", "rev-vdW-DF2 states of a free atom in the DFT code (1 atoms): 137 s on 8 vCPUs (AMD EPYC 9755).", "rev-vdW-DF2 points that settle a minimum, and its search for lower states, in the DFT code, 3 runs (61 atoms): 36 to 49 s each on one H100.", "rev-vdW-DF2 points that settle a saddle, and its search for lower states, in the DFT code, 4 runs (61 atoms): 33 to 46 s each on one H100.", "rev-vdW-DF2 single points that steer the search in the DFT code, 4 runs (61 atoms): 15 to 27 s each on one H100.", "PBEsol relaxation of a clean slab, 2 runs (60 atoms): 11 to 44 s each on 16 vCPUs (AMD EPYC).", "PBEsol single point of a clean slab, with the search for lower states, in the DFT code (60 atoms): 38 s on 16 vCPUs (AMD EPYC).", "PBEsol states of a free atom in the DFT code (1 atoms): 44 s on 8 vCPUs (Intel Xeon).", "PBEsol points that settle a minimum, and its search for lower states, in the DFT code, 4 runs (61 atoms): 23 to 43 s each on one H100.", "PBEsol points that settle a saddle, and its search for lower states, in the DFT code, 4 runs (61 atoms): 27 to 50 s each on one H100.", "PBEsol single points that steer the search in the DFT code, 9 runs (61 atoms): 10 to 17 s each on one H100.", "HSE06+D3(BJ) single point of a clean slab, with the search for lower states, in the DFT code (60 atoms): 29 s on one H200.", "HSE06+D3(BJ) states of a free atom in the DFT code (1 atoms): 88 s on 8 vCPUs (AMD EPYC).", "HSE06+D3(BJ) single point of a clean slab, for its band edges, in the DFT code (60 atoms): 9 s on one H200.", "HSE06+D3(BJ) single points, with the search for lower states, in the DFT code (61 atoms): 71 s on one H100."]}